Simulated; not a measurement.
{"formula": "Ca2IrPt3Ge4", "space_group": "P-4m2", "property": "plasma frequency and Fermi velocity", "method": {"name": "r²SCAN", "program": "The DFT code and BoltzTraP2 26.3.1", "known_error": "In our tests on 28 metals, its plasma frequencies missed the measured ones by 13% in the median and were mostly too high, most of all in the magnets Fe and FeSn, at 1.7 and 2.6 times the measured."}, "notes": ["BoltzTraP2 interpolated the bands from 720 irreducible k-points. The sums over the Fermi surface are at 300 K, without spin–orbit coupling. The plasma frequency is Drude's, unscreened. All electrons are taken to have one mean free path λ, which isn't calculated. Correlations that make electrons heavier are left out."], "structure": {"cell": {"a": 4.168, "c": 10.562}, "sites": [["Ca", "2g", 0, 0.5, 0.2509], ["Ir", "1a", 0, 0, 0], ["Pt", "1b", 0.5, 0.5, 0], ["Pt", "2g", 0, 0.5, 0.6343], ["Ge", "1c", 0.5, 0.5, 0.5], ["Ge", "1d", 0, 0, 0.5], ["Ge", "2g", 0, 0.5, 0.8673]], "relaxed_in": "r²SCAN", "starting_structure": "a calculated one from the Alexandria database"}, "values": {"plasma_frequency_eV": 4.4, "rms_fermi_velocity_1e5_m_per_s": 6.55, "resistivity_times_mean_free_path_1e-16_ohm_m2": 17.0, "lowest_plasma_frequency_eV": 2.32, "highest_plasma_frequency_eV": 5.14, "resistivity_times_mean_free_path_along_best_axis_1e-16_ohm_m2": 12.4, "resistivity_times_mean_free_path_along_worst_axis_1e-16_ohm_m2": 68.2}, "ground_state": {"method": "r²SCAN", "program": "dft", "energy_above_hull_meV_per_atom": 9, "magnetic_order": "none"}, "notes_on_the_results": {"notes": ["The plasma frequency is 5.14 eV in the ab plane and 2.32 along c, with a root mean square of 4.40. On their own k-mesh, these sums have 0.32 states per eV and atom at the Fermi level.", "The resistivity times λ is 12.4 × 10⁻¹⁶ Ω m² in the ab plane and 68.2 along c, with a harmonic mean of 17.0."]}, "run_times": {"this_property": ["r²SCAN single point with band energies (10 atoms, 256 k-points, bands at 50 k-points): 27 s on 4 vCPUs (AMD EPYC).", "r²SCAN single point with band energies, 6 runs (10 atoms, 256 k-points): from 15 s (bands at 126 k-points) to 40 s (bands at 720 k-points) on 16 vCPUs (AMD EPYC), summing to 3.0 min.", "BoltzTraP2, band interpolation and Boltzmann transport, 4 runs (10 atoms, 7 bands): from 5 s (50 irreducible k-points) to 10 s (720 irreducible k-points) on 4 vCPUs (AMD EPYC), summing to 25 s.", "Together these used 52 vCPU-minutes."]}}